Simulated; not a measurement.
{"series": "Exchange of hydroxide, oxide or water for C₄H₇NO₄, to give M(IV) with 1 × iminodiacetate, at a net charge of 0", "what_changes": "the element M", "about": "These values are gathered from the members' own records, and the series may have further members that aren't given here. A pair of members is compared in the methods that have both. The methods disagree on it if two put it in opposite orders, each by more than any stated margin, and it's otherwise too close to tell if one is within that margin. Signs are counted likewise. A percentage is null where the mean size is within the margin. Agreement between methods doesn't show that they're right.", "quantities": [{"quantity": "log₁₀ K of exchange, with 12 outer waters", "methods_and_checks": ["Single points in def2-TZVPD and SMD water, with any CCSD(T) in a local approximation (DLPNO) and near its basis limit, on B3LYP-D4's structures and vibrations of the lowest forms that a learned potential proposed, at 25 °C. Any CCSD(T) has ωB97M-V's outer waters. All methods share their arrangements, which scatter by about 6 kJ/mol a solute, so small differences between members may be chance. We found too few measured constants of this sort to check it. As a rough guide, this is the check of our binding constants. Against 553 binding constants that were measured, or follow from measured constants, ωB97M-V's values with 12 outer waters were 2.5 powers of ten off on average (50% of their mean size), with a mean error of +1.8.", {"for": ["Ti"], "about": "The local approximation can err more for a metal's oxo ions than for other species. On seven such reactions it was within 0.04 eV of canonical CCSD(T) for four, and off by 1.0, 2.2 and 2.3 powers of ten for the rest, the last being for HMnO₄'s pKa with no outer waters, which it puts at −2.0 against the canonical −4.3 (about 50% off)."}], "members": [{"member": "Ti", "note": "[Ti(OH)₄(H₂O)₂] + C₄H₇NO₄ ⇌ [Ti(C₄H₅NO₄)(OH)₂(H₂O)] + 3 H₂O.", "ωB97M-V": 13.3, "PBE0-D3(BJ)": 15.0, "r²SCAN-D4": 12.2, "CCSD(T)": 15.2}, {"member": "Zr", "note": "[Zr(OH)₄(H₂O)₂] + C₄H₇NO₄ ⇌ [Zr(C₄H₅NO₄)(OH)₂(H₂O)₂] + 2 H₂O.", "ωB97M-V": 11.4, "PBE0-D3(BJ)": 10.6, "r²SCAN-D4": 9.1, "CCSD(T)": 12.1}, {"member": "Hf", "note": "[Hf(OH)₄(H₂O)₂] + C₄H₇NO₄ ⇌ [Hf(C₄H₅NO₄)(OH)₂(H₂O)₃] + H₂O.", "ωB97M-V": 11.9, "PBE0-D3(BJ)": 9.0, "r²SCAN-D4": 9.8}], "agreement": {"margin": 0.5, "all methods": {"on_each_member's_sign": {"agree": 3, "disagree": 0}, "on_each_pair's_order": {"agree": 2, "disagree": 1}}, "PBE0-D3(BJ) against ωB97M-V": {"on_each_member's_sign": {"agree": 3, "disagree": 0}, "on_each_pair's_order": {"agree": 2, "disagree": 0, "too_close_to_tell": 1}, "mean_difference": -0.667, "mean_absolute_difference_as_percent_of_the_mean_size": 14.8, "mean_absolute_difference_in_changes_between_members_as_percent_of_their_mean_size": 242.1}, "r²SCAN-D4 against ωB97M-V": {"on_each_member's_sign": {"agree": 3, "disagree": 0}, "on_each_pair's_order": {"agree": 2, "disagree": 0, "too_close_to_tell": 1}, "mean_difference": -1.83, "mean_absolute_difference_as_percent_of_the_mean_size": 15.0, "mean_absolute_difference_in_changes_between_members_as_percent_of_their_mean_size": 63.2}, "CCSD(T) against ωB97M-V": {"on_each_member's_sign": {"agree": 2, "disagree": 0}, "on_each_pair's_order": {"agree": 1, "disagree": 0}, "mean_difference": 1.3, "mean_absolute_difference_as_percent_of_the_mean_size": 10.5, "mean_absolute_difference_in_changes_between_members_as_percent_of_their_mean_size": 63.2}}}, {"quantity": "log₁₀ K of exchange, with no outer waters", "methods_and_checks": ["Single points in def2-TZVPD and SMD water, with any CCSD(T) in a local approximation (DLPNO) and near its basis limit, on B3LYP-D4's structures and vibrations of the lowest forms that a learned potential proposed, at 25 °C. Each species' form was chosen by ωB97M-V, allowing for outer waters, and so needn't be its lowest without them, or in another method. We found too few measured constants of this sort to check it. As a rough guide, this is the check of our binding constants. Against 553 binding constants that were measured, or follow from measured constants, ωB97M-V's values with no outer waters were 9.3 powers of ten off on average (185% of their mean size), with a mean error of +9.3.", {"for": ["Ti"], "about": "The local approximation can err more for a metal's oxo ions than for other species. On seven such reactions it was within 0.04 eV of canonical CCSD(T) for four, and off by 1.0, 2.2 and 2.3 powers of ten for the rest, the last being for HMnO₄'s pKa with no outer waters, which it puts at −2.0 against the canonical −4.3 (about 50% off)."}], "members": [{"member": "Ti", "note": "[Ti(OH)₄(H₂O)₂] + C₄H₇NO₄ ⇌ [Ti(C₄H₅NO₄)(OH)₂(H₂O)] + 3 H₂O.", "ωB97M-V": 14.8, "PBE0-D3(BJ)": 15.5, "r²SCAN-D4": 13.5, "LC-ωPBE-D3(BJ)": 16.5, "CCSD(T)": 16.7}, {"member": "Zr", "note": "[Zr(OH)₄(H₂O)₂] + C₄H₇NO₄ ⇌ [Zr(C₄H₅NO₄)(OH)₂(H₂O)₂] + 2 H₂O.", "ωB97M-V": 15.1, "PBE0-D3(BJ)": 14.6, "r²SCAN-D4": 13.5, "LC-ωPBE-D3(BJ)": 15.7, "CCSD(T)": 15.8}, {"member": "Hf", "note": "[Hf(OH)₄(H₂O)₂] + C₄H₇NO₄ ⇌ [Hf(C₄H₅NO₄)(OH)₂(H₂O)₃] + H₂O.", "ωB97M-V": 11.9, "PBE0-D3(BJ)": 9.6, "r²SCAN-D4": 10.0, "LC-ωPBE-D3(BJ)": 10.9}], "agreement": {"margin": 0.5, "all methods": {"on_each_member's_sign": {"agree": 3, "disagree": 0}, "on_each_pair's_order": {"agree": 2, "disagree": 0, "too_close_to_tell": 1}}, "PBE0-D3(BJ) against ωB97M-V": {"on_each_member's_sign": {"agree": 3, "disagree": 0}, "on_each_pair's_order": {"agree": 2, "disagree": 0, "too_close_to_tell": 1}, "mean_difference": -0.7, "mean_absolute_difference_as_percent_of_the_mean_size": 8.4, "mean_absolute_difference_in_changes_between_members_as_percent_of_their_mean_size": 93.8}, "r²SCAN-D4 against ωB97M-V": {"on_each_member's_sign": {"agree": 3, "disagree": 0}, "on_each_pair's_order": {"agree": 2, "disagree": 0, "too_close_to_tell": 1}, "mean_difference": -1.6, "mean_absolute_difference_as_percent_of_the_mean_size": 11.5, "mean_absolute_difference_in_changes_between_members_as_percent_of_their_mean_size": 18.7}, "LC-ωPBE-D3(BJ) against ωB97M-V": {"on_each_member's_sign": {"agree": 3, "disagree": 0}, "on_each_pair's_order": {"agree": 2, "disagree": 0, "too_close_to_tell": 1}, "mean_difference": 0.433, "mean_absolute_difference_as_percent_of_the_mean_size": 7.9, "mean_absolute_difference_in_changes_between_members_as_percent_of_their_mean_size": 84.4}, "CCSD(T) against ωB97M-V": {"on_each_member's_sign": {"agree": 2, "disagree": 0}, "on_each_pair's_order": {"agree": 0, "disagree": 0, "too_close_to_tell": 1}, "mean_difference": 1.3, "mean_absolute_difference_as_percent_of_the_mean_size": 8.7, "mean_absolute_difference_in_changes_between_members_as_percent_of_their_mean_size": null}}}, {"quantity": "the product's shortest bond from the centre to that ligand, in Å", "methods_and_checks": ["B3LYP-D4 in C-PCM water, with no outer waters. Each species' form was chosen by ωB97M-V, allowing for outer waters, and so needn't be its lowest without them, or in another method."], "members": [{"member": "Ti", "note": "In [Ti(C₄H₅NO₄)(OH)₂(H₂O)].", "B3LYP-D4": 1.962}, {"member": "Zr", "note": "In [Zr(C₄H₅NO₄)(OH)₂(H₂O)₂].", "B3LYP-D4": 2.178}, {"member": "Hf", "note": "In [Hf(C₄H₅NO₄)(OH)₂(H₂O)₃].", "B3LYP-D4": 2.177}]}]}